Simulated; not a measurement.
{"formula": "Pd2Al3", "space_group": "P-3m1", "property": "Bader charges", "method": {"name": "r²SCAN, with Bader's analysis of the density", "program": "our DFT code", "known_error": "In our tests on over 100 crystals, our DFT code's and VASP's mean charges of an element differed by 0.01 e in the median, and by about 0.3 e at most, in perchlorates, where our DFT code's match a calculation with all the electrons."}, "notes": ["Sites are numbered by element in the order of the structure's list, and are given only where an element's atoms differ by 0.05 e or more.", "A Bader charge is not an oxidation state: in a salt it's usually smaller, and in an alloy it also counts how the atoms share the space.", "Our own script averages the atoms' charges, and gives any maximum of the density on a bond between two like atoms of a non-metal or metalloid to those atoms.", "Electrons between the atoms, as in an electride, count as an atom's unless the density has a maximum there."], "structure": {"cell": {"a": 4.223, "c": 5.149}, "sites": [["Pd", "2d", "1/3", "2/3", 0.1568], ["Al", "1a", 0, 0, 0], ["Al", "2d", "1/3", "2/3", 0.6459]], "relaxed_in": "r²SCAN", "starting_structure": "a calculated one from the Materials Project"}, "values": {"mean_charges_e": {"Pd": -2.63, "Al": 1.76}, "charges_of_unlike_sites_e": {"Al1": 1.8, "Al2": 1.74}, "mean_basin_volumes_Å3": {"Pd": 27.8, "Al": 8.0}}, "ground_state": {"method": "r²SCAN", "program": "our DFT code", "energy_above_hull_meV_per_atom": 0, "magnetic_order": "none"}, "run_times": {"this_property": ["Our DFT code, r²SCAN single point with Bader charges (5 atoms, 1,152 k-points): 8 s on 4 vCPUs (AMD EPYC)."]}}